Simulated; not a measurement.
{"property": "hyperfine couplings of a paramagnetic defect, as ESR and ENDOR would see them", "host": "silicon", "formula": "Si", "defect": "Au on a site of Si next to an interstitial Fe", "symbol": "Au_Si–Fe_i", "charge": 0, "spin_S": "3/2", "method": "Every coupling is calculated by DFT, and not measured, in the plane-wave PAW program VASP 6.6.1 (a patched build), with the tensors as in Szász, Hornos, Marsman and Gali (Phys. Rev. B 88, 075202). Each is under its method's name: the screened hybrid HSE06; DD-PBE0, an unscreened hybrid with a share of 1/ε∞ = 0.089 of exact exchange (with ε∞ from HSE06 in our DFT code); the meta-GGA r²SCAN; or the GGA PBEsol. With less exact exchange a trapped carrier tends to spread further. The cell has 216 sites, on r²SCAN's lattice from our DFT code, with the Γ point alone, a cutoff of 400 eV and the PAW files Au, Fe_pv and Si_GW. The starting structure and the spin came from an earlier search over sites, shapes and spins, in r²SCAN and HSE06 in our DFT code. HSE06 relaxed it at that spin, aiming at forces under 0.05 eV/Å. Each method was then made self-consistent at that one structure and spin, from HSE06's orbitals. To show the one k-point's error, which is probably smaller in the hybrids, PBEsol was also run on a 2×2×2 Monkhorst–Pack mesh. The contact term includes VASP's perturbative term for the core's polarisation at Au and Fe, which VASP finds with a GGA's potential in every method. It leaves out the frozen core's polarisation at Si. No quadrupole coupling is given for Au, as the field gradient there depends too much on the PAW file or on spin–orbit coupling. No zero-field splitting is given, since this method can't give one for spins on heavier atoms or on separate anions. The calculation is scalar-relativistic, with no spin–orbit coupling, and so has no g shift and no orbital term. It has no vibrations either. Nuclear spins, moments and abundances are from EasySpin's table, after Stone (IAEA INDC(NDS)-0658 and 0650).", "lab_check": "For transition-metal guests' own nuclei, the method missed its check against 28 measured couplings: HSE06's median error in a coupling's size was 39%, with 8 within 30%. DD-PBE0's was 39%, r²SCAN's 51% and PBEsol's 48%. Even the 16 d³ and d⁵ ions of V to Fe, which have little orbital moment, were all too small in size in HSE06, by 30 to 57%. The 5 d⁷ and d⁸ ions of Co, Ni and Cu, whose orbital term is left out, were all too large, by 15 to 216%. For nuclei other than transition-metal guests' own, the method passed its check against 73 measured couplings of 45 centres: HSE06's median error in a coupling's size was 7%, with 65 within 30%. DD-PBE0's was 7%, r²SCAN's 10% and PBEsol's 19%. HSE06's median error in 16 measured quadrupole couplings' sizes was 8%, and 58 of 71 centres had the point group of their source's model. Signs weren't checked, and many of the measured values were read from abstracts or from others' tables. Another 8 measured centres have no finished calculation.", "known_error": "In tests in HSE06 on a few centres, the largest coupling of the atom with the most spin changed by up to 7% in a cell twice as large (5 centres, in SiC, AlN, Si₃N₄ and HfO₂), by up to 3% with a higher cutoff and finer grids (9 centres), and by under 1% when relaxed further (10). In the first two of those tests, weaker couplings changed by up to 11% and 6%. All of those were at the Γ point. For five more centres in smaller cells of InGaZnO₄, In₂O₃ and ZnO, three of them at a mean-value point, the higher cutoff and finer grids changed none by over 4%. In narrower gaps the spin reaches further, and the errors are larger: for Se⁺ in Si, in PBEsol, 512 sites on a mesh changed the nearest Si's coupling by about 20%, and a weaker one by over a factor of two. Each PAW file was tested on a few small radicals or free ions, against all-electron X2C in PySCF in the same functional, with the coupling's operator by our own code. Each isotope below has VASP's error in a for the worst test with s-like spin, and for the worst with pure p or d spin, whose a comes from polarisation alone, where there was such a test. Those errors are percentages of the all-electron HSE06 value, and a positive one lies on the side away from zero. With p or d spin, much of r²SCAN's and PBEsol's difference from HSE06 in a is this error in the core's treatment, so b and the atoms' spins compare the functionals more fairly. The field gradients weren't tested in that way. Quadrupole couplings of B, Zn, Ga, Ge and In may be somewhat off. Searching 61 defects again, with three times the random moves, found a lower state at 7 of their 183 stable charges (4%).", "definitions": "Couplings are for H = S·A·I, with the state's whole spin S, and include the sign of the isotope's magnetic moment. The isotropic part a is the contact term. The axial part b is half of the dipolar principal value of largest size, so an axial tensor has a + 2b along its axis and a − b across it. At g = 2, 28.0 MHz splits a line by 1 mT. Vzz is the electric field gradient's principal value of largest size, and η is |Vxx − Vyy|/|Vzz|. In the methods other than HSE06, b and Vzz are from the principal values whose axes lie nearest to HSE06's. An atom's spin is the net spin, in electrons, of all the space that is nearer to it than to any other atom, so a vacancy's is shared among its neighbours. The parts by angular momentum are those within its PAW sphere, which misses much of a diffuse orbital and can take in some of a neighbour's. Places are in Å from the defect's middle. They and the axes are in the Cartesian frame of the primitive cell below. A small v is a vacancy.", "notes": ["Another state, with Sz = 1/2, was relaxed too, and in HSE06 lies 0.58 eV above this one. That one has opposed spins, and so is a mixture of spin states, whose own energies usually lie further apart.", "In PBEsol and PBEsol on the mesh the spin on its main atom has another shape than in HSE06, so the electronic state there is probably another one.", "In PBEsol a level is partly filled, or a filled one lies above an empty one, so there the state isn't a gapped ground state at this spin.", "Spin lies in the d shell of Fe. Except in high-spin d⁵ and octahedral d³, the missing orbital term can change its couplings by up to a factor of three, or even their sign."], "structure_in_HSE06": {"in_words": "One Au lies on a 4-fold site of Si, with 4 Si at 2.33 to 2.47 Å and 1 Fe at 2.56 Å. One Fe lies between the sites, with 9 Si at 2.40 to 2.91 Å and 1 Au at 2.56 Å. Those two atoms are 2.56 Å apart.", "atoms_as_element_x_y_z_spin": ["Au 0.85 -0.68 0.68 -0.04", "Fe -0.85 0.68 -0.68 2.92", "Si 2.11 -2.06 2.06 -0.01", "Si -2.15 -0.62 -2.22 0.04", "Si -2.15 2.23 0.62 0.04", "Si 2.06 0.81 -0.80 0.03", "Si -0.80 -1.89 -0.71 -0.03", "Si -0.80 0.71 1.89 -0.03", "Si 0.71 2.16 -2.16 0.03", "Si -3.49 0.78 -0.78 0.01", "Si -0.70 0.77 -3.51 -0.01", "Si -0.70 3.52 -0.77 -0.01"]}, "spin_on_all_atoms_by_element": {"HSE06": {"Au": -0.04, "Fe": 2.92, "Si": 0.12}, "DD-PBE0": {"Au": 0.01, "Fe": 2.52, "Si": 0.47}, "r²SCAN": {"Au": 0.0, "Fe": 2.58, "Si": 0.41}, "PBEsol": {"Au": 0.05, "Fe": 2.05, "Si": 0.9}, "PBEsol on the mesh": {"Au": 0.03, "Fe": 2.18, "Si": 0.79}}, "isotopes": {"⁵⁷Fe": {"I": "1/2", "γ/2π_MHz/T": 1.379, "natural_abundance_percent": 2.119, "tests_on_radicals": {"with pure d spin": {"all_electron_a_in_HSE06_MHz": -40.0, "VASP's_error_percent": {"HSE06": -3, "r²SCAN": 23, "PBEsol": 2}}}}, "¹⁹⁷Au": {"I": "3/2", "γ/2π_MHz/T": 0.741, "Q_barn": 0.547, "natural_abundance_percent": 100.0, "tests_on_radicals": {"with pure d spin": {"all_electron_a_in_HSE06_MHz": -179, "VASP's_error_percent": {"HSE06": -9, "PBEsol": 14}}, "with s-like spin": {"all_electron_a_in_HSE06_MHz": 2786, "VASP's_error_percent": {"HSE06": 5, "r²SCAN": 8, "PBEsol": 12}}, "VASP's_error_in_b_in_HSE06_percent": 25}}, "²⁹Si": {"I": "1/2", "γ/2π_MHz/T": -8.465, "natural_abundance_percent": 4.6832, "tests_on_radicals": {"with s-like spin": {"all_electron_a_in_HSE06_MHz": -416, "VASP's_error_percent": {"HSE06": 1, "r²SCAN": -5, "PBEsol": 2}}, "with pure p spin": {"all_electron_a_in_HSE06_MHz": -145, "VASP's_error_percent": {"HSE06": 3, "r²SCAN": -15, "PBEsol": 8}}, "VASP's_error_in_b_in_HSE06_percent": -1}}}, "about_the_shells": "No symmetry was imposed on the runs. The approximate point group has those of the crystal's operations that keep the nearby atoms within 0.07 Å (0.2 Å in a flexible network, if its bonds match), and the main spins and their couplings within 15%, in HSE06 or on a mesh if one was run. Spins and tensors are averaged over it, since the supercell and its k-point often have less symmetry than the defect. Where they split like nuclei by more than that, the group found is too low. A shell is the nuclei of one element that lie about as far from the defect's middle and whose principal values match within about 5% of the largest, by symmetry or by chance. Its values are their mean, and its place, neighbours and axis are those of one of them. Only the defect's own atoms, those with the most spin and the most strongly coupled are given, and none that lies nearly as close to the defect's image in the next cell. The values are for one frozen structure, whose spin can be gathered on fewer atoms than ESR finds. A real centre that hops or tunnels between like distortions shows their average, and one on another of the host's sites may differ.", "approximate_point_group": "Cs", "shells": [{"nucleus": "⁵⁷Fe", "count": 1, "role": "the defect's own and the one with the most spin in HSE06", "place_Å": "-0.85 0.68 -0.68", "neighbours": "9 Si at 2.40 to 2.91 Å and 1 Au at 2.56 Å", "spin_on_each_atom": {"HSE06": 2.916, "DD-PBE0": 2.516, "r²SCAN": 2.584, "PBEsol": 2.052, "PBEsol on the mesh": 2.18}, "spin_in_its_sphere_in_HSE06": {"s": 0.025, "p": 0.017, "d": 2.839}, "isotropic_a_MHz": {"HSE06": -8.61, "DD-PBE0": -4.02, "r²SCAN": 0.18, "PBEsol": -0.12, "PBEsol on the mesh": -2.26}, "core's_part_of_a_in_HSE06_MHz": -31.5, "axial_b_MHz": {"HSE06": 2.78, "DD-PBE0": 1.6, "r²SCAN": 1.48, "PBEsol": 0.03, "PBEsol on the mesh": 1.25}, "principal_values_in_HSE06_MHz": [-11.7, -11.1, -3.05], "axis_of_b_in_HSE06": "0.83 -0.40 0.40"}, {"nucleus": "¹⁹⁷Au", "count": 1, "role": "the defect's own", "place_Å": "0.85 -0.68 0.68", "from_the_nearest_atom_with_the_most_spin_Å": 2.56, "neighbours": "4 Si at 2.33 to 2.47 Å and 1 Fe at 2.56 Å", "spin_on_each_atom": {"HSE06": -0.04, "DD-PBE0": 0.009, "r²SCAN": 0.001, "PBEsol": 0.046, "PBEsol on the mesh": 0.033}, "spin_in_its_sphere_in_HSE06": {"s": 0.001, "p": -0.013, "d": -0.027}, "isotropic_a_MHz": {"HSE06": 5.63, "DD-PBE0": 9.79, "r²SCAN": 10.3, "PBEsol": 15.2, "PBEsol on the mesh": 10.2}, "core's_part_of_a_in_HSE06_MHz": 1.45, "axial_b_MHz": {"HSE06": 2.05, "DD-PBE0": 2.03, "r²SCAN": 2.24, "PBEsol": 1.89, "PBEsol on the mesh": 1.75}, "principal_values_in_HSE06_MHz": [9.72, 4.85, 2.31], "axis_of_b_in_HSE06": "0.67 0.52 -0.52"}, {"nucleus": "²⁹Si", "count": 1, "place_Å": "2.06 0.81 -0.80", "from_the_nearest_atom_with_the_most_spin_Å": 2.91, "neighbours": "3 Si at 2.33 to 2.34 Å, 1 Au at 2.42 Å and 1 Fe at 2.91 Å", "spin_on_each_atom": {"HSE06": 0.029, "DD-PBE0": 0.059, "r²SCAN": 0.06, "PBEsol": 0.074, "PBEsol on the mesh": 0.067}, "spin_in_its_sphere_in_HSE06": {"s": 0.006, "p": 0.011}, "isotropic_a_MHz": {"HSE06": -18.2, "DD-PBE0": -20.3, "r²SCAN": -22.0, "PBEsol": -17.2, "PBEsol on the mesh": -22.0}, "axial_b_MHz": {"HSE06": -1.18, "DD-PBE0": -2.04, "r²SCAN": -2.16, "PBEsol": -2.39, "PBEsol on the mesh": -2.08}, "principal_values_in_HSE06_MHz": [-20.6, -17.8, -16.3], "axis_of_b_in_HSE06": "0.64 0.55 -0.55"}, {"nucleus": "²⁹Si", "count": 2, "place_Å": "-0.80 -1.89 -0.71", "from_the_nearest_atom_with_the_most_spin_Å": 2.57, "neighbours": "3 Si at 2.34 to 2.39 Å, 1 Au at 2.47 Å and 1 Fe at 2.57 Å", "spin_on_each_atom": {"HSE06": -0.029, "DD-PBE0": 0.004, "r²SCAN": -0.003, "PBEsol": 0.03, "PBEsol on the mesh": 0.023}, "spin_in_its_sphere_in_HSE06": {"s": -0.004, "p": -0.014, "d": 0.001}, "isotropic_a_MHz": {"HSE06": 9.53, "DD-PBE0": 7.74, "r²SCAN": 8.45, "PBEsol": 5.45, "PBEsol on the mesh": 4.1}, "axial_b_MHz": {"HSE06": 3.14, "DD-PBE0": 2.72, "r²SCAN": 2.86, "PBEsol": 2.25, "PBEsol on the mesh": 2.22}, "principal_values_in_HSE06_MHz": [15.8, 8.96, 3.83]}, {"nucleus": "²⁹Si", "count": 1, "place_Å": "0.71 2.16 -2.16", "from_the_nearest_atom_with_the_most_spin_Å": 2.61, "neighbours": "4 Si at 2.34 to 2.40 Å and 1 Fe at 2.61 Å", "spin_on_each_atom": {"HSE06": 0.027, "DD-PBE0": 0.041, "r²SCAN": 0.039, "PBEsol": 0.052, "PBEsol on the mesh": 0.053}, "spin_in_its_sphere_in_HSE06": {"s": 0.003, "p": 0.014, "d": -0.001}, "isotropic_a_MHz": {"HSE06": -7.38, "DD-PBE0": -7.04, "r²SCAN": -11.6, "PBEsol": -6.15, "PBEsol on the mesh": -7.22}, "axial_b_MHz": {"HSE06": 0.58, "DD-PBE0": 1.03, "r²SCAN": 1.16, "PBEsol": 1.3, "PBEsol on the mesh": 1.2}, "principal_values_in_HSE06_MHz": [-8.43, -7.49, -6.21]}, {"nucleus": "²⁹Si", "count": 2, "place_Å": "-3.50 3.54 2.00", "from_the_nearest_atom_with_the_most_spin_Å": 4.74, "neighbours": "4 Si at 2.34 to 2.35 Å", "spin_on_each_atom": {"HSE06": 0.02, "DD-PBE0": 0.025, "r²SCAN": 0.026, "PBEsol": 0.029, "PBEsol on the mesh": 0.029}, "spin_in_its_sphere_in_HSE06": {"s": 0.002, "p": 0.008, "d": 0.001}, "isotropic_a_MHz": {"HSE06": -5.84, "DD-PBE0": -6.03, "r²SCAN": -7.6, "PBEsol": -6.22, "PBEsol on the mesh": -7.21}, "axial_b_MHz": {"HSE06": -1.08, "DD-PBE0": -1.27, "r²SCAN": -1.34, "PBEsol": -1.33, "PBEsol on the mesh": -1.28}, "principal_values_in_HSE06_MHz": [-8.0, -4.84, -4.67], "axis_of_b_in_HSE06": "-0.57 0.57 0.60"}, {"nucleus": "²⁹Si", "count": 1, "place_Å": "-3.49 0.78 -0.78", "from_the_nearest_atom_with_the_most_spin_Å": 2.64, "neighbours": "4 Si at 2.35 to 2.41 Å and 1 Fe at 2.64 Å", "spin_on_each_atom": {"HSE06": 0.008, "DD-PBE0": 0.013, "r²SCAN": 0.011, "PBEsol": 0.015, "PBEsol on the mesh": 0.023}, "spin_in_its_sphere_in_HSE06": {"s": 0.002, "p": 0.005}, "isotropic_a_MHz": {"HSE06": -4.92, "DD-PBE0": -3.79, "r²SCAN": -4.63, "PBEsol": -2.15, "PBEsol on the mesh": -3.77}, "axial_b_MHz": {"HSE06": -1.22, "DD-PBE0": -1.23, "r²SCAN": -1.23, "PBEsol": -1.1, "PBEsol on the mesh": -1.34}, "principal_values_in_HSE06_MHz": [-7.37, -3.76, -3.64], "axis_of_b_in_HSE06": "0.00 0.71 0.71"}, {"nucleus": "²⁹Si", "count": 2, "place_Å": "-2.15 2.23 0.62", "from_the_nearest_atom_with_the_most_spin_Å": 2.4, "neighbours": "4 Si at 2.34 to 2.41 Å and 1 Fe at 2.40 Å", "spin_on_each_atom": {"HSE06": 0.039, "DD-PBE0": 0.063, "r²SCAN": 0.06, "PBEsol": 0.08, "PBEsol on the mesh": 0.076}, "spin_in_its_sphere_in_HSE06": {"s": -0.001, "p": 0.013, "d": 0.002}, "isotropic_a_MHz": {"HSE06": 3.13, "DD-PBE0": 2.25, "r²SCAN": -1.02, "PBEsol": 0.68, "PBEsol on the mesh": 0.08}, "axial_b_MHz": {"HSE06": 1.76, "DD-PBE0": 1.97, "r²SCAN": 2.1, "PBEsol": 2.03, "PBEsol on the mesh": 1.91}, "principal_values_in_HSE06_MHz": [6.64, 2.33, 0.41], "axis_of_b_in_HSE06": "-0.59 0.65 0.49"}], "agreement_between_methods": {"about": "Each is against HSE06. The overlap is 1 − Σ|s − s′|/Σ(|s| + |s′|) over all atoms, and is 1 where their spins are the same. The counts and the mean are over the shells above that have a principal value of 5 MHz or more in HSE06, and the mean is of the changes' sizes, in the principal value whose axis lies nearest to that of HSE06's largest.", "DD-PBE0": {"overlap_of_the_atoms'_spins": 0.88, "shells_with_the_same_sign_of_a": "8 of 8", "same_strongest_shell": true, "mean_change_in_the_largest_principal_value_percent": 22}, "r²SCAN": {"overlap_of_the_atoms'_spins": 0.89, "shells_with_the_same_sign_of_a": "6 of 8", "same_strongest_shell": true, "mean_change_in_the_largest_principal_value_percent": 42}, "PBEsol": {"overlap_of_the_atoms'_spins": 0.73, "shells_with_the_same_sign_of_a": "8 of 8", "same_strongest_shell": true, "mean_change_in_the_largest_principal_value_percent": 42}}, "host_crystal": {"space_group": "Fd-3m", "primitive_cell_Å": ["0.0000 2.7221 -2.7221", "-2.7221 -2.7221 0.0000", "0.0000 2.7221 2.7221"], "supercell_matrix": [[-3, -6, -3], [-3, 0, 3], [-3, 0, -3]], "nearest_image_Å": 16.3}, "run_times": ["a rough start in PBEsol or PBEsol+U, an HSE06 relaxation, and the couplings in HSE06 and then in the three other methods, and in PBEsol on a mesh, in VASP (217 atoms): 12,790 s on 32 vCPUs (AMD EPYC).", "a rough start in PBEsol or PBEsol+U and an HSE06 relaxation of the other state, in VASP (217 atoms): 37,020 s on 32 vCPUs (AMD EPYC)."]}